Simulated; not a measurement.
{"formula": "Ti3Ni12Ga", "space_group": "P-6m2", "property": "plasma frequency and Fermi velocity", "method": {"name": "r²SCAN", "program": "The DFT code and BoltzTraP2 26.3.1", "known_error": "In our tests on 28 metals, its plasma frequencies missed the measured ones by 13% in the median and were mostly too high, most of all in the magnets Fe and FeSn, at 1.7 and 2.6 times the measured."}, "notes": ["BoltzTraP2 interpolated the bands from 1524 irreducible k-points. The sums over the Fermi surface are at 300 K, without spin–orbit coupling. The plasma frequency is Drude's, unscreened. All electrons are taken to have one mean free path λ, which isn't calculated. Correlations that make electrons heavier are left out.", "These are the figures of the magnetic order that is given, and can change much with that order."], "caution": "The crystal's structure or ground state is in some doubt; see the notes after the results.", "values": {"plasma_frequency_eV": 2.09, "rms_fermi_velocity_1e5_m_per_s": 1.84, "resistivity_times_mean_free_path_1e-16_ohm_m2": 28.4, "lowest_plasma_frequency_eV": 1.9, "highest_plasma_frequency_eV": 2.18, "resistivity_times_mean_free_path_along_best_axis_1e-16_ohm_m2": 26.6, "resistivity_times_mean_free_path_along_worst_axis_1e-16_ohm_m2": 33.0, "spin_polarisation_of_current_percent": -1}, "structure": {"cell": {"a": 5.041, "c": 8.211}, "sites": [["Ti", "1a", 0, 0, 0], ["Ti", "2h", "1/3", "2/3", 0.2463], ["Ni", "3j", 0.5063, 0.4937, 0], ["Ni", "3k", 0.1616, 0.8384, 0.5], ["Ni", "6n", 0.8335, 0.1665, 0.2504], ["Ga", "1f", "2/3", "1/3", 0.5]], "relaxed_in": "r²SCAN", "starting_structure": "a calculated one, made by putting other elements into a structure from the Materials Project or the Crystallography Open Database and relaxing it with the learned potential PET-OMat"}, "ground_state": {"method": "r²SCAN", "program": "dft", "energy_above_hull_meV_per_atom": 10, "magnetic_order": "ferromagnetic", "kind_of_order_is_decided_in_this_method": false}, "notes_on_the_results": {"notes": ["The plasma frequency is 2.18 eV in the ab plane and 1.90 along c, with a root mean square of 2.09.", "The resistivity times λ is 26.6 × 10⁻¹⁶ Ω m² in the ab plane and 33.0 along c, with a harmonic mean of 28.4.", "The mean plasma frequency is 1.47 eV for the majority spin and 1.49 eV for the minority spin, which add in squares. In these sums the two spins have 0.05 and 0.51 states per eV and atom, with root-mean-square velocities of 4.34 and 1.37 × 10⁵ m/s. With one relaxation time, the current's spin polarisation is 1%, in favour of the minority spin.", "The remaining notes are on the crystal's structure and ground state.", "Another structure of this formula, one from Alexandria in space group P4/mmm, lies 9 meV per atom below the crystal.", "The magnetic order is undecided, since no order with opposed spins was tried. DFT often gives a metal weak moments that the real one lacks, so this one's may not be real."]}, "run_times": {"this_property": ["r²SCAN single point with band energies, 14 runs (16 atoms, 600 k-points, spin-polarised): from 41 s (bands at 48 k-points) to 3.2 min (bands at 315 k-points) on 16 vCPUs (Intel Xeon), summing to 28 min.", "BoltzTraP2, band interpolation and Boltzmann transport, 5 runs (16 atoms, 26 bands): from 5 s (48 irreducible k-points) to 31 s (1,524 irreducible k-points) on 4 vCPUs (Intel Xeon), summing to 56 s.", "Together these used 7.5 vCPU-hours."]}}